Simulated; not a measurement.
{"formula": "WNiP2", "space_group": "P6_3/mmc", "property": "electron–phonon coupling and superconductivity", "method": {"name": "Harmonic phonons and their coupling to the electrons by linear response in r²SCAN, without spin–orbit coupling, and then the isotropic Eliashberg equations, with an assumed μ* of 0.13, the conventional value (arXiv:cond-mat/9604124), which we take at the phonons' root mean square energy", "program": "dft", "known_error": "In our tests on 39 superconductors it gave 0.3 to 5.5 times the measured transition temperature, and typically 1.3 times, on 20 its λ was typically 1.5 times the value inferred from experiment, and a few metals that hardly superconduct, or don't, got transitions of up to 12 K."}, "notes": ["The mesh of phonons stands for a supercell 11 Å wide. The electrons' smearing of 0.4 eV, with which the phonons were calculated, can hide a weak charge-density wave. For the sums over the Fermi surface, the phonons and their coupling were interpolated onto a much denser mesh.", "With an eighth of the points on the mesh for the Fermi surface, λ comes out within 1%. The full mesh's density of states is within 3% of the converged one. The phonons' own mesh wasn't refined. At q = (0, 0, 0.5) and q = (0.5, 0, 0.5) in the reciprocal axes of the cell that is given, where a distortion would double the primitive cell, the phonons are merely interpolated, so an instability there could be missed.", "Spin–orbit coupling is left out, which may matter with W.", "A transition temperature of zero means that none was found down to 0.1 K."], "caution": "The crystal's structure or ground state is in some doubt; see the notes after the results.", "values": {"electron_phonon_coupling_lambda": 0.28, "lambda_by_the_element_that_moves": {"W": 0.16, "Ni": 0.05, "P": 0.08}, "three_lowest_branches_share_of_lambda_percent": 49, "most_strongly_coupled_share_of_the_zone_that_gives_half_of_lambda_percent": 39, "superconducting_temperature_K": 0.0, "superconducting_temperature_at_other_mu_star_K": {"0.10": 0, "0.16": 0}, "superconducting_temperature_anisotropic_K": 0.0, "sommerfeld_coefficient_with_phonon_enhancement_mJ_per_K2_per_mol_of_formula_units": 2.8, "states_of_both_spins_at_fermi_level_per_eV_per_atom": 0.23, "plasma_energy_eV": 3.5, "root_mean_square_fermi_speed_1e6_m_per_s": 0.52, "coupling_weighted_logarithmic_mean_phonon_energy_meV": 18, "coupling_weighted_root_mean_square_phonon_energy_meV": 25, "lambda_times_mean_square_phonon_energy_meV2": 180, "phonon_energy_below_which_half_of_lambda_lies_meV": 14, "highest_phonon_energy_meV": 54}, "structure": {"cell": {"a": 3.331, "c": 11.174}, "sites": [["W", "2b", 0, 0, 0.25], ["Ni", "2a", 0, 0, 0], ["P", "4f", "1/3", "2/3", 0.1127]], "relaxed_in": "r²SCAN", "starting_structure": "a calculated one from the Materials Project"}, "ground_state": {"method": "r²SCAN", "program": "dft", "energy_above_hull_meV_per_atom": 0, "magnetic_order": "none"}, "notes_on_the_results": {"notes": ["The remaining notes are on the crystal's structure and ground state.", "Learned potentials relaxed some other structures of this formula and put them higher, and DFT didn't calculate them, so one may still be lower."]}, "run_times": {"this_property": ["r²SCAN single point, 2 runs (8 atoms): 5 s (98 k-points) and 17 s (1,125 k-points) on 4 vCPUs.", "r²SCAN relaxation (8 atoms, 484 k-points, 5 steps): 6 s on 4 vCPUs (AMD EPYC).", "r²SCAN DFPT electron–phonon coupling with its ground state, Boltzmann resistivity and Eliashberg equations (8 atoms, 432 k-points, 16-point q-mesh, 8,192-point fine k- and q-mesh): 16 min on 60 vCPUs (AMD EPYC).", "Together these used 16 vCPU-hours."]}}